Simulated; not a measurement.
{"formula": "Cu2MgSiS4", "space_group": "Pmn2_1", "property": "the band gap as a Kohn–Sham gap plus an explicit derivative discontinuity", "method": {"name": "the GLLB-SC potential, starting from the crystal as relaxed in r²SCAN", "program": "GPAW 26.7.0", "run_in": "GLLB-SC", "in_general": "Kuisma and colleagues' potential (2010) models exact exchange, and jumps when an electron is added. It runs self-consistently on the ground state's structure, in any antiferromagnetic order, without spin–orbit coupling. Against measured gaps (Tran and Blaha's list, 2017), at measured cells, ours err by 0.35 eV without bias for 29 common s–p semiconductors. They average 0.8 eV too high for 19 wide-gap insulators, and 0.9 too low for four copper(I) compounds. GPAW gives the levels and the discontinuity, and our own scripts find the band edges. Any check in JDFTx uses pseudopotentials from an atomic solver of our own, since it can't read GPAW's files."}, "values": {"band_gap_in_GLLB-SC_in_eV": 3.83, "excess_of_the_least_direct_gap_over_the_band_gap_in_GLLB-SC_in_eV": 0}, "structure": {"cell": {"a": 7.543, "b": 6.406, "c": 6.17}, "sites": [["Cu", "4b", 0.2479, 0.1766, 0], ["Mg", "2a", 0, 0.3439, 0.4897], ["Si", "2a", 0, 0.678, 0.9919], ["S", "2a", 0, 0.3587, 0.889], ["S", "2a", 0, 0.6953, 0.3389], ["S", "4b", 0.2284, 0.8379, 0.8691]], "relaxed_in": "r²SCAN", "starting_structure": "a measured one from the Crystallography Open Database"}, "notes_on_the_results": {"notes": ["Band gap in GLLB-SC, by GPAW, on the structure that r²SCAN gave: 3.83 eV, direct, at Γ.", "The Kohn–Sham levels lie 2.73 eV apart, and the derivative discontinuity raises the empty ones by 1.10 eV.", "Band gap in r²SCAN itself, by our DFT code in the ground state: 2.22 eV, direct, at Γ."]}, "run_times": {"this_calculation": ["GPAW, GLLB-SC ground state and band-edge search (16 atoms, 36 k-points): 3.6 min on 16 vCPUs (AMD EPYC)."]}}